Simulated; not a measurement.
{"material": "amorphous SiO₂/largely crystalline HfO₂ with an oxide layer of In, at 3.6×10¹⁴ cations/cm²", "family": "thinner and thicker dipole layers between amorphous silica and largely crystalline hafnia", "design": {"dopant": "In", "codopant": null, "share": 50, "cations": 4}, "added_cations_1e14_per_cm2": {"In": 3.63}, "method": "Learned potentials made this structure. NEP89 quenched the two films, and PET-MAD relaxed them, and then, with every mass set to 25 u, melted the middle of the stack at 5000 K, held it at 3200 K for 4.5 ps, cooled it to 1400 K in 9 ps and then to 100 K, and relaxed it. r²SCAN at 500 eV (PAW, Γ point, dipole correction) then relaxed it for up to 12 steps, towards 0.12 eV/Å. Atoms tagged 0 stayed where the potentials put them, and those tagged 2 moved as one body. The undoped stacks' and crystalline oxides' values were calculated beforehand in the DFT code, with the same PAW files. A threshold shift is the vacuum step of a blank, which is the same stack with a layer of HfO₂, less this stack's. The blank's layer has as many cations as this one. What HSE06 adds to the blank is taken from a blank with eight. No cell was tested for whether bonds still join the silica to the hafnia.", "check_against_measurements": "At this dose the method failed its check. With La, Al and Y, mean shifts from the blank were 0.165 V off, where predicting no shift gives 0.166, though the three came out in the measured order. From the stack with no layer, which wasn't the check's zero, they were 0.05 V off. The measured values were interpolated or scaled from other doses, and the other elements and quantities are unchecked at this one. No measured shift was compared for In.", "limits": "There is no silicon channel, gate metal or fixed charge, and the layer was put at the interface by hand. The potentials have no explicit long-range electrostatics. PET-MAD's energies favour large dipoles more than r²SCAN's do, so it probably exaggerates differences between layers. The slab's free faces can set its gap. The melt's height is fixed by an assumed volume for each oxide, which the added thickness mostly repeats.", "note": "This is one small glass. Its step scatters from glass to glass by 0.6 to 1.2 V, depending on the layer, so only the mean of many is a prediction. A state's shares are as the DFT code divides it among the atoms, and another division would give other shares.", "zero_of_the_shifts": "The blank only adds HfO₂ to HfO₂, which should shift nothing, yet its vacuum step lies 0.21 ± 0.05 V from that of the stack with no layer, for an unknown cause. So the zero of these shifts is unsure by about that much, and those from the blank were mostly more negative than the measured ones. This layer's mean shift is negative from the blank and positive from the stack with no layer, so the calculation doesn't show which way it moves a threshold.", "threshold_shift_of_all_cells_V": {"mean": -0.152, "standard_error": 0.062, "cells": 127, "mean_from_the_stack_with_no_layer": 0.06}, "r2SCAN": {"vacuum_step_hafnia_less_silica_eV": -0.81, "slab_gap_eV": 3.411, "highest_filled_state_shares": {"O": 0.96, "Si": 0.0, "Hf": 0.04, "In": 0.0}, "lowest_empty_state_shares": {"O": 0.56, "Si": 0.02, "Hf": 0.12, "In": 0.31}, "threshold_shift_V": -0.861, "largest_force_left_eV_per_angstrom": 0.11, "dopants": {"In": {"effective_coordination_number": 4.75, "oxygen_bond_angstrom": 2.123, "share_of_its_oxygens_on_Si": 0.35, "share_of_its_oxygens_on_Hf": 0.76}}, "Si_O_Si_bridges": 44, "oxygens_on_one_Si": 8, "O_O_bonds": 0}, "structure_from_the_learned_potentials": {"cell_angstrom": [10.5, 10.5, 28.0], "elements": "O Si O O O O O O O O O O O Si Si Si O O Si Si O O O O Si Si O Si Si O Si O Si O O O O Si O Si Si O O O Si O O O O O Si O O O O O O O Si O Si O Si O O Si Si Si Si O O O Hf O O Hf Hf O O O O O O O O O O O O Hf O O O Hf O Hf O O O O O O Hf O Hf O O Hf Hf Hf O O Hf O O O Hf Hf O O O O Hf O Hf Hf O Hf O Hf O Hf O O Hf Hf O O O Hf O O O Hf In In O O O O O In O In", "tags": "0110011100010000110011011111000110010011100000101001011000011110001100111112112222211121222111121121222111221121222211221121212211222112221112121111111111", "positions_angstrom": [[9.02, 7.674, 6.274], [8.318, 7.798, 12.481], [3.426, 7.555, 10.682], [6.569, 7.898, 8.884], [5.704, 0.952, 7.926], [3.489, 9.505, 12.501], [5.174, 7.454, 12.888], [2.791, 1.637, 10.03], [7.184, 9.766, 6.337], [5.627, 4.313, 5.708], [6.888, 3.154, 7.593], [0.959, 2.901, 11.168], [9.786, 10.264, 6.234], [10.114, 6.482, 6.613], [3.222, 9.884, 6.555], [6.782, 3.162, 5.965], [9.766, 7.461, 13.052], [1.868, 7.046, 13.538], [4.653, 4.762, 6.974], [9.652, 3.538, 6.249], [5.641, 6.04, 10.572], [0.875, 7.503, 11.05], [3.261, 10.345, 8.107], [5.676, 2.187, 10.004], [5.895, 6.213, 12.169], [2.057, 6.811, 10.165], [2.064, 9.725, 10.277], [0.781, 7.817, 12.658], [9.175, 4.836, 8.871], [6.327, 1.685, 5.474], [5.993, 0.391, 6.402], [7.153, 10.441, 9.945], [2.22, 10.265, 13.266], [0.166, 2.249, 6.108], [3.303, 5.57, 6.55], [0.09, 4.704, 12.766], [5.41, 5.811, 7.94], [2.508, 6.942, 6.967], [2.163, 1.233, 12.66], [4.256, 3.903, 13.438], [7.672, 8.963, 9.558], [2.224, 7.022, 8.559], [3.272, 8.268, 6.474], [9.987, 6.098, 8.205], [8.67, 9.215, 6.765], [1.891, 0.118, 5.933], [8.292, 8.395, 10.956], [4.352, 3.371, 7.811], [5.945, 0.719, 12.213], [10.084, 5.055, 5.802], [0.534, 0.724, 6.637], [9.735, 4.541, 10.323], [1.067, 7.062, 6.255], [0.914, 9.427, 12.894], [4.676, 2.675, 14.413], [8.748, 9.251, 8.387], [8.274, 3.358, 5.393], [9.363, 3.619, 7.832], [5.638, 2.512, 8.399], [3.398, 3.402, 12.15], [5.86, 0.643, 10.615], [7.496, 6.411, 12.362], [0.544, 4.45, 11.25], [4.597, 10.316, 5.834], [0.81, 0.624, 8.266], [6.348, 6.304, 9.14], [2.398, 2.293, 11.481], [3.463, 9.145, 10.885], [2.168, 0.381, 9.156], [7.698, 5.417, 9.135], [7.683, 8.857, 13.589], [1.815, 5.254, 10.564], [9.3, 4.035, 14.154], [6.803, 7.756, 16.228], [9.089, 8.538, 17.132], [1.95, 0.7, 22.174], [1.865, 1.616, 18.543], [7.137, 7.97, 18.985], [3.7, 7.099, 22.606], [3.699, 9.906, 22.547], [7.198, 9.908, 22.554], [7.201, 1.849, 22.605], [3.7, 4.656, 22.552], [5.861, 10.419, 15.013], [7.102, 2.33, 18.943], [3.756, 2.085, 19.17], [8.94, 4.703, 20.598], [3.669, 7.894, 18.946], [8.949, 7.424, 20.791], [8.949, 0.702, 22.177], [5.448, 9.951, 20.593], [10.168, 3.572, 15.806], [0.334, 8.386, 18.943], [4.039, 10.29, 16.225], [0.212, 2.967, 18.883], [1.95, 5.95, 22.179], [7.919, 2.612, 14.077], [7.739, 0.856, 16.565], [8.939, 9.951, 20.592], [2.55, 5.544, 17.047], [7.198, 4.658, 22.56], [5.449, 4.702, 20.597], [5.451, 0.701, 22.178], [6.228, 3.802, 16.16], [5.398, 7.801, 17.849], [4.167, 8.279, 16.123], [3.7, 1.847, 22.604], [0.201, 3.287, 21.079], [0.404, 9.541, 16.886], [4.125, 3.993, 16.48], [1.948, 4.698, 20.596], [2.63, 10.296, 14.8], [3.702, 8.536, 21.076], [1.951, 2.172, 20.787], [5.45, 7.424, 20.793], [1.947, 9.947, 20.591], [1.876, 7.072, 18.459], [9.005, 7.161, 18.594], [0.198, 9.906, 22.544], [0.201, 7.099, 22.604], [4.882, 1.746, 16.867], [8.286, 5.543, 14.75], [0.2, 8.536, 21.074], [2.405, 0.011, 17.449], [7.2, 3.292, 21.081], [7.974, 9.465, 15.654], [7.201, 7.1, 22.607], [3.701, 3.287, 21.078], [8.223, 5.587, 17.723], [5.469, 1.175, 18.781], [0.202, 1.847, 22.603], [8.949, 5.953, 22.182], [5.452, 2.174, 20.792], [5.115, 5.804, 17.175], [7.045, 5.697, 16.231], [5.451, 5.952, 22.182], [8.95, 2.175, 20.79], [0.199, 4.657, 22.55], [0.219, 5.906, 18.54], [6.492, 1.984, 15.242], [2.403, 2.952, 17.127], [1.95, 7.421, 20.789], [5.328, 9.884, 17.85], [7.2, 8.541, 21.078], [5.643, 9.426, 13.173], [8.918, 1.773, 18.259], [4.729, 9.954, 10.322], [0.038, 0.59, 18.111], [9.858, 9.99, 15.304], [5.469, 4.816, 12.896], [1.506, 7.878, 16.646], [0.732, 4.339, 17.304], [3.56, 4.827, 14.678], [2.851, 6.875, 15.273]]}, "structure_after_r2SCAN": {"cell_angstrom": [10.5, 10.5, 28.0], "elements": "O Si O O O O O O O O O O O Si Si Si O O Si Si O O O O Si Si O Si Si O Si O Si O O O O Si O Si Si O O O Si O O O O O Si O O O O O O O Si O Si O Si O O Si Si Si Si O O O Hf O O Hf Hf O O O O O O O O O O O O Hf O O O Hf O Hf O O O O O O Hf O Hf O O Hf Hf Hf O O Hf O O O Hf Hf O O O O Hf O Hf Hf O Hf O Hf O Hf O O Hf Hf O O O Hf O O O Hf In In O O O O O In O In", "tags": "0110011100010000110011011111000110010011100000101001011000011110001100111112112222211121222111121121222111221121222211221121212211222112221112121111111111", "positions_angstrom": [[9.02, 7.674, 6.274], [8.317, 7.733, 12.387], [3.37, 7.545, 10.715], [6.569, 7.898, 8.884], [5.704, 0.952, 7.926], [3.427, 9.502, 12.521], [5.09, 7.332, 12.92], [2.833, 1.599, 10.023], [7.184, 9.766, 6.337], [5.627, 4.313, 5.708], [6.888, 3.154, 7.593], [0.922, 2.828, 11.011], [9.786, 10.264, 6.234], [10.114, 6.482, 6.613], [3.222, 9.884, 6.555], [6.782, 3.162, 5.965], [9.744, 7.361, 12.989], [1.861, 7.006, 13.396], [4.653, 4.762, 6.974], [9.652, 3.538, 6.249], [5.579, 6.045, 10.531], [0.794, 7.472, 10.947], [3.261, 10.345, 8.107], [5.678, 2.168, 10.001], [5.847, 6.148, 12.125], [2.027, 6.783, 10.149], [2.039, 9.719, 10.264], [0.739, 7.763, 12.561], [9.175, 4.836, 8.871], [6.327, 1.685, 5.474], [5.993, 0.391, 6.402], [7.136, 10.406, 9.971], [2.105, 10.228, 13.247], [0.166, 2.249, 6.108], [3.303, 5.57, 6.55], [0.18, 4.511, 12.778], [5.41, 5.811, 7.94], [2.508, 6.942, 6.967], [2.08, 1.211, 12.647], [4.206, 3.861, 13.311], [7.674, 8.95, 9.543], [2.224, 7.022, 8.559], [3.272, 8.268, 6.474], [9.987, 6.098, 8.205], [8.67, 9.215, 6.765], [1.891, 0.118, 5.933], [8.346, 8.323, 10.874], [4.352, 3.371, 7.811], [5.918, 0.69, 12.223], [10.084, 5.055, 5.802], [0.534, 0.724, 6.637], [9.719, 4.564, 10.338], [1.067, 7.062, 6.255], [0.848, 9.377, 12.758], [4.589, 2.595, 14.233], [8.748, 9.251, 8.387], [8.274, 3.358, 5.393], [9.363, 3.619, 7.832], [5.638, 2.512, 8.399], [3.308, 3.395, 12.05], [5.848, 0.627, 10.623], [7.436, 6.389, 12.29], [0.549, 4.38, 11.218], [4.597, 10.316, 5.834], [0.81, 0.624, 8.266], [6.348, 6.304, 9.14], [2.343, 2.243, 11.439], [3.417, 9.136, 10.898], [2.168, 0.381, 9.156], [7.698, 5.417, 9.135], [7.678, 8.834, 13.428], [1.803, 5.225, 10.552], [9.335, 3.8, 14.101], [6.899, 7.69, 15.976], [9.252, 8.509, 16.825], [2.063, 0.667, 21.899], [1.949, 1.601, 18.313], [7.254, 7.996, 18.704], [3.812, 7.066, 22.33], [3.812, 9.873, 22.271], [7.311, 9.875, 22.279], [7.314, 1.816, 22.329], [3.813, 4.624, 22.276], [5.796, 10.387, 14.832], [7.246, 2.283, 18.599], [3.885, 2.319, 18.806], [9.053, 4.67, 20.323], [3.772, 7.848, 18.676], [9.062, 7.392, 20.515], [9.062, 0.67, 21.901], [5.561, 9.918, 20.318], [9.888, 3.286, 15.956], [0.442, 8.372, 18.674], [4.069, 10.253, 16.07], [0.34, 2.946, 18.655], [2.063, 5.918, 21.903], [7.927, 2.512, 13.77], [7.759, 0.851, 16.207], [9.052, 9.919, 20.317], [2.64, 5.435, 16.917], [7.31, 4.626, 22.284], [5.562, 4.67, 20.322], [5.564, 0.669, 21.903], [6.259, 3.728, 15.872], [5.506, 7.779, 17.61], [4.269, 8.261, 15.863], [3.812, 1.814, 22.329], [0.313, 3.255, 20.803], [0.566, 9.551, 16.542], [4.167, 3.895, 16.336], [2.06, 4.666, 20.321], [2.367, 10.204, 14.826], [3.814, 8.504, 20.8], [2.063, 2.139, 20.512], [5.563, 7.391, 20.518], [2.06, 9.915, 20.316], [1.965, 7.037, 18.238], [9.107, 7.162, 18.32], [0.31, 9.874, 22.269], [0.314, 7.066, 22.329], [4.936, 1.704, 16.614], [8.371, 5.352, 14.543], [0.313, 8.503, 20.799], [2.545, -0.071, 17.393], [7.313, 3.26, 20.806], [8.076, 9.443, 15.446], [7.314, 7.068, 22.332], [3.813, 3.255, 20.803], [8.266, 5.58, 17.485], [5.584, 1.21, 18.518], [0.314, 1.815, 22.328], [9.061, 5.92, 21.906], [5.565, 2.142, 20.517], [5.193, 5.768, 16.943], [7.088, 5.628, 16.002], [5.564, 5.919, 21.907], [9.063, 2.143, 20.515], [0.312, 4.624, 22.274], [0.274, 5.892, 18.252], [6.451, 1.911, 14.915], [2.387, 2.828, 16.747], [2.063, 7.389, 20.514], [5.397, 9.869, 17.621], [7.312, 8.508, 20.803], [5.607, 9.315, 13.087], [9.044, 1.973, 17.599], [4.717, 9.911, 10.356], [0.134, 0.664, 17.655], [9.907, 10.018, 15.02], [5.464, 4.709, 12.767], [1.615, 7.81, 16.407], [0.812, 4.29, 17.092], [3.559, 4.793, 14.534], [2.968, 6.831, 15.074]]}, "run_times": ["melt and quench of 2 cells with the learned potential PET-MAD, 64 runs (154 atoms): 1,990 to 5,156 s each on 4 vCPUs (AMD EPYC, Intel Xeon).", "r²SCAN relaxation, 127 runs (154 atoms): 94 to 569 s each on 16 vCPUs (AMD EPYC, Intel Xeon).", "HSE06 single point, 4 runs (154 atoms): 332 to 412 s each on 16 vCPUs (AMD EPYC)."]}